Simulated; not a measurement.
{"formula": "Hf6RhIn2", "space_group": "P-62m", "property": "orbital make-up of the electronic states", "method": {"name": "r²SCAN, with Löwdin's projections of the states", "program": "our DFT code", "known_error": "In our tests on 61 crystals, our DFT code and VASP agreed within 0.05 eV on a centre and 1 point on a share nine times in ten, but another choice of orbitals often changes a share by 10 to 60% of itself, and typically moves a centre by 0.1 eV, or by 0.3 for an early metal's d and 0.7 for a metal's p."}, "notes": ["Our DFT code projects the states on free atoms' orbitals, made orthogonal by Löwdin's method, and our own script averages over energy, so counts and shares are approximate.", "A shell's centre is the mean energy of the middle 80% of its filled states, over all its element's atoms, and its marks are the means around their 10% and 90% points. Its count includes its share of the bonds, so a formally empty shell has one too.", "Energies are from the Fermi level, and states are counted down to −12 eV, or −17 for Hf 5d, In 5s and In 5p. A shell may have gaps between its marks, so its centre is a mean and needn't be a level. Weight in a distant band can pull a mark far out, and the centre too.", "Densities of states are of both spins, and are converged to about 5%, except beside narrow peaks and in dips. Those at the Fermi level are averaged over about 0.1 eV, so beside a steep edge they take in its tail.", "The rest of the states lies in shells that aren't named, such as most elements' outer s, or in no orbital, as between the atoms. Most metals' empty p shells aren't projected on, so their neighbours' counts and shares take in part of that weight.", "These states are calculated without spin–orbit coupling, which would split Hf 5d and In 5p."], "structure": {"cell": {"a": 8.09, "c": 3.372}, "sites": [["Hf", "3f", 0.3906, 0, 0], ["Hf", "3g", 0.7469, 0, 0.5], ["Rh", "1a", 0, 0, 0], ["In", "2d", "1/3", "2/3", 0.5]], "relaxed_in": "r²SCAN", "starting_structure": "a calculated one from the Alexandria database"}, "values": {"filled_shells": {"Hf 5d": {"electrons_per_atom": 3.0, "centre_eV": -1.65, "lower_mark_eV": -4.4, "upper_mark_eV": -0.2}, "Rh 4d": {"electrons_per_atom": 8.2, "centre_eV": -3.43, "lower_mark_eV": -4.2, "upper_mark_eV": -1.9}, "In 5s": {"electrons_per_atom": 1.1, "centre_eV": -6.07, "lower_mark_eV": -7.9, "upper_mark_eV": -2.6}, "In 5p": {"electrons_per_atom": 2.5, "centre_eV": -2.45, "lower_mark_eV": -5.5, "upper_mark_eV": -0.6}}, "states_at_the_fermi_level_per_eV_per_atom": 0.96, "mean_states_per_eV_per_atom_in_ranges_from_the_fermi_level": {"−1.5 to 0 eV": 1.0, "−0.3 to 0 eV": 1.14, "0 to 0.3 eV": 0.7, "0 to 1.5 eV": 0.64}, "shares_at_the_fermi_level_percent": {"Hf 5d": 79, "In 5p": 5, "Rh 4d": 4, "the rest": 12}, "states_at_the_fermi_level_per_eV_per_atom_of_its_element": {"Hf 5d": 1.13, "Rh 4d": 0.34, "In 5s": 0.02, "In 5p": 0.22}}, "ground_state": {"method": "r²SCAN", "program": "our DFT code", "energy_above_hull_meV_per_atom": 5, "magnetic_order": "none"}, "notes_on_the_results": {"notes": ["Within 1.5 eV of the Fermi level the density of states, per eV and atom and averaged over about 0.1 eV, is highest (1.39) at −0.50 eV. It stays above half of that from −1.78 to +0.13 eV, which reaches beyond those 1.5 eV. Within 1.5 eV of the Fermi level it is lowest (0.57) at +1.10 eV."]}, "run_times": {"this_property": ["Our DFT code, r²SCAN single point with density of states (9 atoms, 275 k-points, 1,900-point k-mesh for the density of states): 65 s on 16 vCPUs (Intel Xeon)."]}}